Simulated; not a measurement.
{"formula": "RbHg2F8", "space_group": "C2/m", "property": "orbital make-up of the electronic states", "method": {"name": "r²SCAN+rVV10, with Löwdin's projections of the states", "program": "our DFT code", "known_error": "In our tests on 61 crystals, our DFT code and VASP agreed within 0.05 eV on a centre and 1 point on a share nine times in ten, but another choice of orbitals often changes a share by 10 to 60% of itself, and typically moves a centre by 0.1 eV, or by 0.3 for an early metal's d and 0.7 for a metal's p."}, "notes": ["Our DFT code projects the states on free atoms' orbitals, made orthogonal by Löwdin's method, and our own script averages over energy, so counts and shares are approximate.", "A shell's centre is the mean energy of the middle 80% of its filled states, over all its element's atoms, and its marks are the means around their 10% and 90% points. Its count includes its share of the bonds, so a formally empty shell has one too.", "What a shell has below the lowest energy that is counted, as in the 2s bands of N, O and F, is left out, so its count can be short.", "Energies are from the Fermi level, and states are counted down to −12 eV, or −17 for Rb 4p and Hg 5d. A shell may have gaps between its marks, so its centre is a mean and needn't be a level. Weight in a distant band can pull a mark far out, and the centre too.", "Densities of states are of both spins, and are converged to about 5%, except beside narrow peaks and in dips. Those at the Fermi level are averaged over about 0.1 eV, so beside a steep edge they take in its tail.", "The empty d shell of Rb isn't projected on, though those of Ca, Sr and Ba are. So the other atoms' figures take in part of that weight, and can read up to about a fifth higher than they would beside one of those three.", "The rest of the states lies in shells that aren't named, such as most elements' outer s, or in no orbital, as between the atoms. Most metals' empty p shells aren't projected on, so their neighbours' counts and shares take in part of that weight.", "These states are calculated without spin–orbit coupling, which would split Hg 5d and Rb 4p.", "The remaining notes are on the crystal's structure and ground state.", "Without a U, r²SCAN+rVV10 can turn an insulating oxide or halide with moments into a metal.", "r²SCAN+rVV10 can give a metal moments that are too large, or that the real one lacks, and can choose the wrong order."], "caution": "The crystal's structure or ground state is in some doubt; see the notes after the results.", "values": {"filled_shells": {"Rb 4p": {"electrons_per_atom": 6.0, "centre_eV": -7.68, "lower_mark_eV": -8.0, "upper_mark_eV": -6.9}, "Hg 5d": {"electrons_per_atom": 9.3, "centre_eV": -6.46, "lower_mark_eV": -7.7, "upper_mark_eV": -2.9}, "F 2p": {"electrons_per_atom": 5.6, "centre_eV": -2.92, "lower_mark_eV": -5.9, "upper_mark_eV": -1.8}}, "states_at_the_fermi_level_per_eV_per_atom": 0.77, "mean_states_per_eV_per_atom_in_ranges_from_the_fermi_level": {"−1.5 to 0 eV": 0.092, "−0.3 to 0 eV": 0.3, "0 to 0.3 eV": 0.31, "0 to 1.5 eV": 0.18}, "shares_at_the_fermi_level_percent": {"F 2p": 66, "Hg 5d": 32, "the rest": 2}, "states_at_the_fermi_level_per_eV_per_atom_of_its_element": {"Hg 5d": 1.35, "F 2p": 0.7}}, "structure": {"cell": {"a": 10.035, "b": 8.284, "c": 5.016, "beta": 102.4}, "sites": [["Rb", "2a", 0, 0, 0], ["Hg", "4i", 0.3626, 0, 0.7012], ["F", "4i", 0.1612, 0, 0.6228], ["F", "4i", 0.4309, 0, 0.2256], ["F", "8j", 0.1342, 0.2636, 0.2827]], "relaxed_in": "r²SCAN+rVV10", "starting_structure": "a calculated one from the Alexandria database"}, "ground_state": {"method": "r²SCAN+rVV10", "program": "our DFT code", "energy_above_hull_meV_per_atom": 69, "magnetic_order": "ferromagnetic", "kind_of_order_is_decided_in_this_method": false}, "notes_on_the_results": {"notes": ["Within 1.5 eV of the Fermi level the density of states, per eV and atom and averaged over about 0.1 eV, is highest (0.77) at the Fermi level. It stays above half of that from −0.13 to +0.13 eV. Within 1.5 eV of the Fermi level it is lowest (0.000) at the upper end of that range.", "The remaining notes are on the crystal's structure and ground state.", "The crystal's strongest bonds, judged by their lengths, formed layers before its relaxation, and now form a three-dimensional network.", "The crystal lies 69 meV per atom above another structure of this formula, one built by analogy with a form of RbCe₂F₈, in space group P-1.", "The magnetic order is undecided, since the lowest states are too close to rank with confidence.", "The ground state's Fermi level lies about 0.2 eV above a gap of about 1.2 eV, with 1 electron between them for every 11 atoms."]}, "run_times": {"this_property": ["Our DFT code, r²SCAN+rVV10 single point with density of states (11 atoms, 252 k-points, 1,694-point k-mesh for the density of states, spin-polarised): 36 s on 16 vCPUs (AMD EPYC)."]}}